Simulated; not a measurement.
{"formula": "K2Na4Be2O5", "space_group": "P4_2/mnm", "property": "point defect", "of": {"defect": "K on Na's site", "site": ["Na", "4d", 0, 0.5, 0.25]}, "method": {"name": "r²SCAN supercell at one k-point, searched from several starting structures in PBEsol, corrected for its size, and set against HSE06's band edges", "program": "VASP 6.6.1, with our DFT code for the band edges and the permittivity, and pydefect 0.10.1 for the correction"}, "notes": ["O₂ is taken as no richer than at 1000 K and 1 bar, and all else is at 0 K.", "An electron that might trap itself beside it wasn't sought. Only the nearest neighbours are listed, so longer bonds may be left out. HSE06 often makes so wide a gap too narrow, by a few tenths of an eV or, in the widest, by over 2 eV, so levels may lie further from one edge or both than is given, and one just inside the true gap may be missed. The edges' error also passes into the formation energies of charged states, and of those with a shallow or localised carrier.", "The remaining notes are on the crystal's structure and ground state.", "The gap in r²SCAN is typically 20 to 30% too narrow, by our tests."], "caution": "Some of these results are doubtful; see the notes after them.", "structure": {"cell": {"a": 5.923, "c": 9.948}, "sites": [["K", "4f", 0.32, 0.32, 0], ["Na", "4d", 0, 0.5, 0.25], ["Na", "4e", 0, 0, 0.2256], ["Be", "4g", 0.1873, 0.8127, 0], ["O", "2a", 0, 0, 0], ["O", "8j", 0.2257, 0.2257, 0.3619]], "relaxed_in": "r²SCAN", "starting_structure": "a calculated one from the Materials Project"}, "values": {"host_band_gap_eV": 4.14, "stable_charges": [0], "transition_levels": [], "formation_energy_with_fermi_level_at_valence_band_top_eV": {"0": 0.26}, "formation_energy_with_fermi_level_in_mid_gap_eV": 0.26, "growth_for_these_energies": {"favours_the_defect": "most", "chemical_potentials_from_elements_at_0_K_eV": {"K": 0.0, "Na": -0.32}, "in_equilibrium_with": ["solid K₄BeO₃ (structure by analogy)", "solid K₄Be₃O₅ from the Materials Project"]}, "opposite_growth": {"chemical_potentials_from_elements_at_0_K_eV": {"K": -0.04, "Na": 0.0}, "in_equilibrium_with": ["solid Na₆Be₂O₅ (structure by analogy)"], "adds_to_formation_energy_eV": 0.36}}, "ground_state": {"method": "r²SCAN", "program": "our DFT code", "energy_above_hull_meV_per_atom": 0, "magnetic_order": "none"}, "notes_on_the_results": {"notes": ["Charges from +2 to −2 were calculated, in a supercell of 104 atoms whose images lie 11.8 Å apart. There, at one mean-value k-point, away from Γ, VASP relaxed 16 defect structures with PBEsol, and then, with r²SCAN, the best at each charge that the defect held. A relaxation stops, often at its first step in the second functional, once it is predicted to gain under 4 meV more in the first or 8 meV in the second, and that gain is counted. One that runs out of steps may have up to 50 meV left. The size correction (after Kumagai and Oba) uses a static permittivity of 6.4 to 7.3 by axis. Of two sites it is on the one that is lowest at a charge of 0, by 0.60 eV in PBEsol. Its other charges were started only there, and on another site its levels may differ.", "Aligned by the mean electrostatic potential, HSE06's valence-band top lies 0.80 eV below r²SCAN's, and its conduction-band bottom 0.18 eV above r²SCAN's, whose gap is 3.17 eV with the supercell's settings. Unless it is said below, a deep level stays put while those edges move, so its depth changes by that edge's shift.", "At a charge of 0, it has 4 O at 2.60 Å and 4 Na at 3.03 Å, where Na had 4 O at 2.38 Å and 4 Na at 2.97 Å. At a charge of +1 the defect has the localised hole. It is shared by two O, which close from 2.67 to 2.47 Å and hold 42% and 35% of its orbital.", "The following capture's numbers are only for information, and aren't settled, since the energy of one of its two charges isn't. At a charge of +1 the defect can capture an electron from the conduction-band bottom, which frees 3.45 eV. The atoms then move, by 1.9 amu^½ Å in mass-weighted distance, and give 0.99 eV to phonons, so the emission peaks at 2.46 eV. Of that relaxation, 0.38 eV is the correction for the cell's size, mostly for the ions' polarisation beyond it. The motion and its forces are only those within the cell. By the forces that set off that motion, the phonons' mean energy is 72 meV, and so the Huang–Rhys factor is 14. That makes the band 0.63 eV wide at half its height in the cold, and 0.67 eV at 300 K. The two states' parabolas cross 1.5 eV up, which is the classical barrier to capture without light. Any error in HSE06's gap passes into these energies.", "A hole traps itself beside it by 0.70 eV, and in the perfect crystal by 0.70 eV, so the defect hardly binds it, and the energy and levels at a charge of +1 aren't counted.", "These numbers aren't settled, and are only for information. With the Fermi level at the valence-band top, the formation energy came out at −0.44 eV at a charge of +1. A localised carrier's energy is from an orbital of the distorted cell without it, and moves with its band edge from r²SCAN to HSE06. Counted from the valence-band top, the runs put the level (+1/0) at 0.70 eV."], "on_the_method": {"known_error": "This sort of defect wasn't checked systematically, but donors' levels deeper than 0.1 eV were 0.4 eV from measured ones on average, and anion vacancies' 0.6 eV; formation energies were 0.5 eV off for Schottky and Frenkel pairs, nearly all in halides, and a like calculation of neutral oxygen vacancies was 0.8 eV off."}}, "run_times": {"this_property": ["Our DFT code, r²SCAN single point (26 atoms, 36 k-points): 16 s on 4 vCPUs (Intel Xeon).", "Our DFT code, HSE06 single point with band energies (26 atoms, 18 k-points, bands at 1 k-point): 33 s on 16 vCPUs (AMD EPYC).", "Our DFT code, r²SCAN single point with band energies (26 atoms, 75 k-points, bands at 4 k-points): 12 s on 4 vCPUs (Intel Xeon).", "Our DFT code, r²SCAN DFPT Γ-point phonons, permittivity and Born charges with their ground state (26 atoms, 36 k-points, further k-points of its own for the field's response): 37 s on 16 vCPUs (AMD EPYC).", "pydefect, finite-size charge corrections, 14 runs: 2 to 5 s each on 4 vCPUs (AMD EPYC), summing to 39 s.", "Its runs, timed or not, include those on the perfect crystal, and any on an element, but not those behind its hull of competing phases."]}}